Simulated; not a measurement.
{"formula": "LuNi", "space_group": "Pnma", "property": "relaxed structure and ground state", "method": {"name": "PBE+D3", "program": "dft", "in_general": "The crystal is relaxed with density functional theory in a plane-wave PAW code, using PBE+D3, with spin. That is PBE, a GGA functional, with the D3(BJ) correction for dispersion forces. DFT starts from a learned potential's guess (PET-MAD or PET-OMat) where that lies near the starting structure, and from the starting structure too where the guess goes far. A few collinear magnetic orders are tried wherever a moment survives, and the relaxation keeps the starting symmetry unless such an order lowers it. All this is at 0 K, for perfectly ordered crystals, without zero-point energy, spin–orbit coupling or a Hubbard U."}, "structure": {"cell": {"a": 6.81, "b": 4.044, "c": 5.275}, "sites": [["Lu", "4c", 0.1789, 0.25, 0.1322], ["Ni", "4c", 0.0374, 0.25, 0.6301]], "relaxed_in": "PBE+D3", "starting_structure": "a calculated one from the Materials Project", "before_relaxation": {"space_group": "Pnma", "cell": {"a": 6.887, "b": 4.015, "c": 5.297}, "sites": [["Lu", "4c", 0.1798, 0.25, 0.1321], ["Ni", "4c", 0.0355, 0.25, 0.626]]}}, "values": {"volume_Å3_per_atom": 18.16, "density_g_per_cm3": 10.69, "formation_energy_eV_per_atom": -0.477, "band_gap_eV": 0.0, "magnetic_order": "none"}, "notes_on_the_results": {"notes": ["Relaxed LuNi: space group Pnma, 8 atoms in the primitive cell, 18.16 Å³ per atom, 10.69 g/cm³", "Neighbours: Lu has 7 Ni (5 at 2.80, 1 at 2.81 and 1 at 2.82 Å) and 8 Lu (6 at 3.46 and 2 at 3.62 Å). Ni has 2 Ni at 2.50 Å (108° apart) and 7 Lu (5 at 2.80, 1 at 2.81 and 1 at 2.82 Å).", "Formation energy: −0.477 eV per atom, from hcp Lu (space group P6_3/mmc) and ferromagnetic fcc Ni (space group Fm-3m).", "Magnetism: no moments. No lower state came from starting with parallel or opposed spins.", "Band gap (PBE+D3): none, so it is a metal. The density of states at the Fermi level, averaged over about 0.1 eV, is 0.64 per eV per atom."]}, "run_times": {"this_calculation": ["PBE+D3 single point, 10 runs (8 atoms): from 8 s (72 k-points, spin-polarised) to 18 s (224 k-points, spin-polarised, light settings) on 4 vCPUs (AMD EPYC), summing to 2.1 min.", "PBE+D3 single point, 2 runs (16 atoms, 128 k-points, spin-polarised, light settings): 11 to 19 s each on 16 vCPUs (Intel Xeon).", "PBE+D3 relaxation (8 atoms, 280 k-points, 5 steps): 14 s on 4 vCPUs (AMD EPYC).", "PBE+D3 single point with band energies (8 atoms, 320 k-points, bands at 270 k-points): 21 s on 4 vCPUs (AMD EPYC).", "s-dftd3, D3 dispersion energies at several volumes (8 atoms): 1 s on 4 vCPUs (AMD EPYC).", "Together these used 19 vCPU-minutes."]}}